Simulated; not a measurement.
{"formula": "Mg4PdPt2", "space_group": "R-3m", "property": "relaxed structure and formation energy", "method": {"name": "r²SCAN", "program": "our DFT code", "known_error": "On alloys and other crystals with few anions or none in our tests, it missed measured formation enthalpies by 0.05 eV per atom and volumes by 1.5% on average. Its competing phases and elements may have used any of our builds. Put on one zero, their energies agreed within 0.13 meV per atom in nine of ten, but about one magnetic run in fifty ended in another state."}, "notes": ["A learned potential took the relaxation's first steps, and DFT finished it. No distortion of lower symmetry was looked for, except any that an order of spins or orbitals brings, so the crystal may be unstable against one.", "The values with spin–orbit coupling rest on a further run, with no atom moved. All the others leave it out. In our tests on six compounds, our DFT code and VASP differed by 0.01 eV per atom on average in the coupling's effect on the formation energy.", "The hull is built from a list of measured and predicted phases of these elements, in the same method. Most of those were relaxed by a learned potential and then loosely by DFT, which in a few left the potential's cell as it was.", "In our tests the cohesive energies of 22 transition metals missed by 0.4 eV per atom on average, and a compound carries its elements' errors in proportion.", "The states at the Fermi level are averaged over about 0.1 eV.", "A label such as Mg1 counts that element's sites, in the structure's order.", "The formation energy is relative to hcp Mg, fcc Pd (ferromagnetic in r²SCAN, unlike the real metal; the moments lower that metal by about 10 meV per Pd atom) and fcc Pt.", "Our list of phases has no other structure of this formula, so none was compared."], "structure": {"cell": {"a": 4.453, "c": 21.351}, "sites": [["Mg", "6c", 0, 0, 0.1286], ["Mg", "6c", 0, 0, 0.3814], ["Pd", "3a", 0, 0, 0], ["Pt", "6c", 0, 0, 0.254]], "relaxed_in": "r²SCAN", "before_relaxation": {"source": "a calculated one from the Alexandria database", "space_group": "R-3m", "cell": {"a": 4.489, "c": 21.557}, "sites": [["Mg", "6c", 0, 0, 0.1287], ["Mg", "6c", 0, 0, 0.3808], ["Pd", "3a", 0, 0, 0], ["Pt", "6c", 0, 0, 0.2535]]}}, "values": {"formation_energy_eV_per_atom": -0.77, "energy_above_hull_meV_per_atom": 20, "cohesive_energy_eV_per_atom": 3.96, "band_gap_eV": 0.0, "states_at_fermi_level_per_eV_per_atom": 0.3, "unenhanced_sommerfeld_coefficient_mJ_per_K2_per_mol_of_atoms": 0.7, "density_g_per_cm3": 8.07, "volume_Å3_per_atom": 17.46, "magnetic_order": "none", "formation_energy_with_spin_orbit_eV_per_atom": -0.741, "band_gap_with_spin_orbit_eV": 0.0, "states_at_fermi_level_with_spin_orbit_per_eV_per_atom": 0.32, "dimensions_of_bonding": 3, "is_polar": false, "nearest_neighbours_Å": {"Mg–Pt": 2.66, "Mg–Pd": 2.75}, "neighbours": {"Mg1": "4 Pt (1 at 2.68 and 3 at 2.78 Å), 1 Pd at 2.75 Å and 6 Mg (3 at 3.04 and 3 at 3.09 Å)", "Mg2": "4 Pt (3 at 2.66 and 1 at 2.72 Å), 3 Pd at 2.77 Å and 3 Mg at 3.09 Å", "Pd": "8 Mg (2 at 2.75 and 6 at 2.77 Å) and 6 Pt at 3.08 Å", "Pt": "8 Mg at 2.66 to 2.78 Å and 3 Pd at 3.08 Å"}, "lowest_mixture_of_other_formulas": [{"formula": "Mg3Pt2", "space_group": "C2/c", "share_of_atoms": 0.714, "formation_energy_eV_per_atom": -0.82, "structure_is_from": "our own calculations"}, {"formula": "MgPd", "space_group": "Pm-3m", "share_of_atoms": 0.286, "formation_energy_eV_per_atom": -0.717, "structure_is_from": "the Materials Project"}], "energy_above_that_mixture_meV_per_atom": 20}, "notes_on_the_results": {"notes": ["The relaxed crystal is itself among the listed phases, one from Alexandria.", "No lower state came from starting with parallel spins."]}, "run_times": {"relaxation_and_ground_state": ["The learned potential PET-MAD, first guess at the structure, which DFT may not use (7 atoms): 15 s on 4 vCPUs (AMD EPYC).", "Our DFT code, r²SCAN single point, 5 runs (7 atoms): from 7 s (256 k-points, light settings) to 15 s (864 k-points) on 4 vCPUs (AMD EPYC), summing to 53 s.", "Our DFT code, r²SCAN relaxation (7 atoms, 338 k-points, 5 steps): 13 s on 4 vCPUs (AMD EPYC).", "Our DFT code, r²SCAN relaxation (7 atoms, 864 k-points, 4 steps): 11 s on 16 vCPUs (AMD EPYC).", "Our DFT code, r²SCAN single point with band energies (7 atoms, 392 k-points, bands at 180 k-points): 20 s on 4 vCPUs (AMD EPYC).", "Our DFT code, r²SCAN single point with density of states (7 atoms, 196 k-points, 1,568-point k-mesh for the density of states): 14 s on 4 vCPUs (AMD EPYC).", "Our DFT code, r²SCAN+SOC single point with density of states (7 atoms, 196 k-points, 1,568-point k-mesh for the density of states): 14 s on 16 vCPUs (AMD EPYC).", "Together these used 14 vCPU-minutes."]}}